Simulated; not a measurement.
{"material": "HfO2 with uncompensated vacancies on 1.56% of the O sites, as a (001) film at -2% biaxial strain", "wanted": "its permittivity, stiffness and piezoelectric constants", "series": ["HfO2 with n uncompensated anion vacancies, in a cell of 32 formula units, as a (001) film at -2% strain: the number n changes", "Fluorite oxides with 1 uncompensated anion vacancy, in a cell of 32 formula units, as a (001) film at -2% strain: the host changes", "HfO2 with 1 uncompensated anion vacancy, in a cell of 32 formula units, as a (001) film: the strain changes"], "method": "Plane-wave PAW DFT in our DFT code, at 0 K, in a neutral periodic cell of 32 formula units, Hf32O63, with a smooth cutoff centred at 570 eV (510 in HSE06). Structures were searched with the learned potential PET-MAD, and relaxed on the forces of r²SCAN+rVV10. Vacancies and guest anions are on the lowest sites that a search of each stress-free phase found. The search for the tetragonal phase leans against forms in which Hf and Zr lose their eighth bond, so such a form can lie lower. The film is a bulk cell with no surfaces, whose plane is held at this strain from the same composition's stress-free polar phase (positive is tensile). It can stretch and shear out of that plane. The other phases are clamped to that plane, each in the lowest of the orientations that fit it best. One that wasn't found may last in an orientation that fits less well. Values in r²SCAN, PBEsol and LDA are each relaxed again in that functional, on its own lattice. Gaps are between the last filled and the first empty level on four k-points that include Γ, after a search for lower electronic states, and HSE06's are on the r²SCAN+rVV10 structures. Optical permittivities and Born charges are by perturbation theory, on k-points that our DFT code refines. The ions' harmonic response, the stiffness and the Berry phases are by finite differences on the k-point (¼, ¼, ¼).", "definitions": "Permittivities are relative and at fixed strain, stiffnesses are at fixed field, and piezoelectric constants are the proper ones. All are those of one domain, with no part from moving walls, hopping defects or a change of phase. Axes 1, 2 and 3 are x, y and z, which lie along or near each cell's a, b and c. In the polar phase a is the long axis, and c points along the polarisation as counted from the fluorite structure. The tetragonal phase has a cell like the fluorite's, and its fourfold axis is that of its largest shift, which is usually a. d33f is along the normal of the film, with the plane across it clamped. A mean is a third of the trace. Stiffnesses are the slopes of the stress in the strained state, and C13 is that of σ3. The effective polar frequency is that at which one vibration with all the Born charges' strength would give the ions' part of the permittivity. The shifts are means along axis 3, for a field or a strain along it, and linearity is tested only there. Coordinations are Hoppe's effective ones.", "known_errors": ["Mean errors of r²SCAN+rVV10 against measurements at room temperature, with marks that were set beforehand: monoclinic and polar fluorites' static permittivity, 17% on 4 values (mark 25%); bulk yttria-stabilised zirconia's static permittivity, 21% on 4 values (mark 20%) and 44% on 1 change with doping, which misses; doped tetragonal and cubic films' static permittivity, 41% on 6 values (mark 25%), which misses; yttria-stabilised zirconia's optical permittivity, 9% on 1 value (mark 10%).", "For HfO2 and its alloys alone, the sizes were off by these amounts: static permittivity −31 to +145% (8 values).", "For ZrO2 and its alloys alone, the sizes were off by these amounts: static permittivity −11 to +27% (6 values); optical permittivity +9% (1 value).", "Laboratories differ by up to about half on these permittivities. Stiffnesses, piezoelectric constants, strained films and uncompensated vacancies weren't checked against measurements.", "Against denser k-meshes, in one or two doped cells, the semilocal permittivities, stiffnesses and e33 moved by 0.2% at most, and the shears' e by under 2%, but the one k-point splits tetragonal HfO2's two equal principal values by up to 6%.", "In 16 polar cells VASP, along our DFT code's patterns of shifts, differed on average by 2.9% in the ions' part of ε33, 3.7% in e33 and 0.6% in C33.", "In 3 doped hafnias, the standard deviation between two or three quasi-random arrangements was 0 to 2% in the monoclinic phase's mean static permittivity, 1 to 5% in the polar one's, 18 to 39% in the tetragonal one's and 7 to 43% in e33.", "In 5 doped zirconias, the standard deviation between two or three quasi-random arrangements was 0 to 1% in the monoclinic phase's mean static permittivity, 1 to 10% in the polar one's, 2 to 7% in the tetragonal one's and 3 to 32% in e33."], "doubts": ["Some of these results are doubtful; see the notes after them."], "phases": {"polar orthorhombic (Pca2₁)": {"mean_static_permittivity": {"r²SCAN+rVV10": 19.7, "r²SCAN": 20.2, "PBEsol": 20.9, "LDA": 20.0}, "static_permittivity_normal_to_the_film": {"r²SCAN+rVV10": 20.7, "r²SCAN": 21.1, "PBEsol": 21.4, "LDA": 20.4}, "static_permittivity_11_22_33": {"r²SCAN+rVV10": [17.6, 20.8, 20.7], "r²SCAN": [18.0, 21.4, 21.1], "PBEsol": [18.7, 22.5, 21.4], "LDA": [17.9, 21.6, 20.4]}, "mean_optical_permittivity": {"r²SCAN+rVV10": 4.9, "r²SCAN": 4.88, "PBEsol": 5.34, "LDA": 5.37}, "e33_C_per_m2": {"r²SCAN+rVV10": -0.96, "r²SCAN": -0.79, "PBEsol": -0.9, "LDA": -1.08}, "e31_C_per_m2": {"r²SCAN+rVV10": -0.9, "r²SCAN": -1.0, "PBEsol": -0.86, "LDA": -0.75}, "e32_C_per_m2": {"r²SCAN+rVV10": -1.48, "r²SCAN": -1.43, "PBEsol": -1.42, "LDA": -1.42}, "e15_C_per_m2": {"r²SCAN+rVV10": -0.04, "r²SCAN": -0.06, "PBEsol": -0.03, "LDA": 0.01}, "e24_C_per_m2": {"r²SCAN+rVV10": 0.78, "r²SCAN": 0.78, "PBEsol": 0.82, "LDA": 0.85}, "d33f_pm_per_V": {"r²SCAN+rVV10": -2.25, "r²SCAN": -1.84, "PBEsol": -2.19, "LDA": -2.54}, "C11_C22_C33_GPa": {"r²SCAN+rVV10": [477, 421, 428], "r²SCAN": [465, 422, 430], "PBEsol": [454, 401, 409], "LDA": [484, 418, 424]}, "C23_C13_C12_GPa": {"r²SCAN+rVV10": [152, 147, 208], "r²SCAN": [152, 141, 200], "PBEsol": [148, 144, 201], "LDA": [157, 159, 219]}, "C44_C55_C66_GPa": {"r²SCAN+rVV10": [103, 111, 160], "r²SCAN": [101, 107, 156], "PBEsol": [94, 104, 151], "LDA": [99, 112, 161]}, "gap_eV": {"r²SCAN+rVV10": 2.17, "r²SCAN": 2.15, "PBEsol": 1.78, "LDA": 1.73, "HSE06": 2.84}, "lattice_constants_A": {"r²SCAN+rVV10": [5.125, 4.916, 5.103], "r²SCAN": [5.14, 4.929, 5.117], "PBEsol": [5.122, 4.916, 5.103], "LDA": [5.078, 4.877, 5.061]}, "what_explains_them_in_r²SCAN+rVV10": {"volume_per_cation_site_A3": 32.15, "density_g_per_cm3": 10.846, "by_element": {"Hf": {"coordination": 6.7, "bond_A": 2.114, "bader_charge_e": 2.69, "mean_born_charge_e": 5.18, "shift_against_O_pm_per_MV_per_cm": 0.62, "shift_against_O_pm_per_percent_of_strain": -0.84}, "O": {"coordination": 3.4, "bond_A": 2.112, "bader_charge_e": -1.36, "mean_born_charge_e": -2.63}}, "mean_stress_in_the_plane_GPa": -10.5, "anions'_mean_polar_shift_A": 0.306, "vacancies'_and_guest_anions'_sites": [{"what": "anion vacancy", "bonded_sites": ["Hf", "Hf", "Hf", "Hf"]}], "effective_polar_frequency_per_cm": 332, "ions'_part_of_the_permittivity_33": {"linear": 15.8, "between fields of ±1 MV/cm": 15.8}, "with_the_ions_clamped": {"e33_C_per_m2": 0.67, "C33_GPa": 465}, "ions'_part_of_e33_C_per_m2": {"linear": -1.63, "between strains of ±0.5%": -1.64}}}, "tetragonal (P4₂/nmc)": {"orientation": "It has its fourfold axis along the film's normal.", "mean_static_permittivity": {"r²SCAN+rVV10": 71.7, "r²SCAN": 102.2, "PBEsol": 80.3, "LDA": 56.6}, "static_permittivity_normal_to_the_film": {"r²SCAN+rVV10": 16.7, "r²SCAN": 16.6, "PBEsol": 17.8, "LDA": 17.9}, "static_permittivity's_principal_values": {"r²SCAN+rVV10": [16.7, 81.6, 116.7], "r²SCAN": [16.6, 112.2, 177.9], "PBEsol": [17.8, 88.5, 134.6], "LDA": [17.9, 63.2, 88.9]}, "mean_optical_permittivity": {"r²SCAN+rVV10": 4.92, "r²SCAN": 4.89, "PBEsol": 5.36, "LDA": 5.42}, "gap_eV": {"r²SCAN+rVV10": 1.96, "r²SCAN": 1.97, "PBEsol": 1.61, "LDA": 1.52, "HSE06": 2.62}, "lattice_constants_A": {"r²SCAN+rVV10": [5.125, 4.916, 5.191], "r²SCAN": [5.14, 4.929, 5.216], "PBEsol": [5.122, 4.916, 5.183], "LDA": [5.078, 4.877, 5.118]}, "share_of_Hf_and_Zr_with_eight_bonds_of_those_that_vacancies_allow": {"r²SCAN+rVV10": 1.0, "r²SCAN": 1.0, "PBEsol": 1.0, "LDA": 1.0}, "what_explains_them_in_r²SCAN+rVV10": {"volume_per_cation_site_A3": 32.7, "density_g_per_cm3": 10.664, "by_element": {"Hf": {"coordination": 6.5, "bond_A": 2.131, "bader_charge_e": 2.7, "mean_born_charge_e": 5.23, "shift_against_O_pm_per_MV_per_cm": 0.46}, "O": {"coordination": 3.3, "bond_A": 2.131, "bader_charge_e": -1.37, "mean_born_charge_e": -2.66}}, "mean_stress_in_the_plane_GPa": -2.8, "anions'_mean_tetragonal_shift_along_a_b_c_A": [0.0, 0.0, 0.27], "vacancies'_and_guest_anions'_sites": [{"what": "anion vacancy", "bonded_sites": ["Hf", "Hf", "Hf", "Hf"]}], "effective_polar_frequency_per_cm": 155, "ions'_part_of_the_permittivity_33": {"linear": 12.1, "between fields of ±1 MV/cm": 12.1}}}, "monoclinic (P2₁/c)": {"orientation": "It has its long axis (when stress-free) along the film's normal and its twofold axis in the film's plane.", "mean_static_permittivity": {"r²SCAN+rVV10": 16.6, "r²SCAN": 16.9, "PBEsol": 17.5, "LDA": 16.8}, "static_permittivity_normal_to_the_film": {"r²SCAN+rVV10": 14.3, "r²SCAN": 14.5, "PBEsol": 14.9, "LDA": 14.2}, "static_permittivity's_principal_values": {"r²SCAN+rVV10": [13.9, 17.4, 18.5], "r²SCAN": [14.1, 17.8, 18.7], "PBEsol": [14.5, 18.3, 19.6], "LDA": [13.9, 17.6, 18.9]}, "mean_optical_permittivity": {"r²SCAN+rVV10": 4.77, "r²SCAN": 4.73, "PBEsol": 5.17, "LDA": 5.21}, "gap_eV": {"r²SCAN+rVV10": 2.0, "r²SCAN": 1.96, "PBEsol": 1.52, "LDA": 1.43, "HSE06": 2.67}, "lattice_constants_A": {"r²SCAN+rVV10": [5.125, 4.916, 5.32], "r²SCAN": [5.14, 4.929, 5.354], "PBEsol": [5.122, 4.916, 5.335], "LDA": [5.078, 4.877, 5.281]}, "what_explains_them_in_r²SCAN+rVV10": {"angles_deg": [98.0, 90.0, 90.0], "volume_per_cation_site_A3": 33.18, "density_g_per_cm3": 10.508, "by_element": {"Hf": {"coordination": 6.6, "bond_A": 2.106, "bader_charge_e": 2.67, "mean_born_charge_e": 5.11, "shift_against_O_pm_per_MV_per_cm": 0.38}, "O": {"coordination": 3.4, "bond_A": 2.106, "bader_charge_e": -1.36, "mean_born_charge_e": -2.6}}, "mean_stress_in_the_plane_GPa": -10.1, "vacancies'_and_guest_anions'_sites": [{"what": "anion vacancy", "bonded_sites": ["Hf", "Hf", "Hf", "Hf"]}], "effective_polar_frequency_per_cm": 367, "ions'_part_of_the_permittivity_33": {"linear": 9.7, "between fields of ±1 MV/cm": 9.7}}}}, "changes": {"from": "HfO2 with uncompensated vacancies on 1.56% of the O sites, as a (001) film at 0% biaxial strain", "the polar phase's static permittivity normal to the film": {"r²SCAN+rVV10": -0.7, "r²SCAN": -0.9, "PBEsol": -0.8, "LDA": -0.5, "methods_agree_on_the_sign": "yes"}, "the polar phase's e33, in C/m²": {"r²SCAN+rVV10": 0.56, "r²SCAN": 0.59, "PBEsol": 0.55, "LDA": 0.52, "methods_agree_on_the_sign": "yes"}, "the polar phase's d33 with its plane clamped, in pm/V": {"r²SCAN+rVV10": 1.62, "r²SCAN": 1.65, "PBEsol": 1.69, "LDA": 1.62, "methods_agree_on_the_sign": "yes"}, "the monoclinic phase's static permittivity normal to the film, with its long axis (when stress-free) along the film's normal and its twofold axis in the film's plane": {"r²SCAN+rVV10": -0.2, "r²SCAN": -0.3, "PBEsol": -0.3, "LDA": -0.3, "methods_agree_on_the_sign": "too close to tell"}}, "r²SCAN+rVV10_structure_of_the_polar_phase": {"cell_A": [[10.25, 0.0, 0.0], [0.0, 9.833, 0.0], [0.001, 0.005, 10.207]], "fractional_positions": {"Hf": "0.9812 0.9903 0.9983; 0.9825 0.9899 0.5012; 0.0168 0.7592 0.7500; 0.0173 0.7599 0.2497; 0.9831 0.4902 0.0011; 0.9834 0.4900 0.4993; 0.0165 0.2590 0.7503; 0.0166 0.2590 0.2496; 0.7659 0.9890 0.7534; 0.7667 0.9906 0.2498; 0.7366 0.7617 0.9970; 0.7327 0.7599 0.5009; 0.7668 0.4907 0.7497; 0.7668 0.4906 0.2501; 0.7329 0.2604 0.0002; 0.7334 0.2589 0.5003; 0.4833 0.9904 0.0001; 0.4836 0.9902 0.4999; 0.5166 0.7601 0.7497; 0.5176 0.7597 0.2489; 0.4836 0.4912 0.0003; 0.4835 0.4901 0.4997; 0.5171 0.2600 0.7502; 0.5165 0.2598 0.2500; 0.2664 0.9902 0.7496; 0.2666 0.9899 0.2500; 0.2328 0.7595 0.0003; 0.2332 0.7598 0.4998; 0.2670 0.4901 0.7499; 0.2668 0.4903 0.2500; 0.2331 0.2598 0.0002; 0.2333 0.2595 0.4999", "O": "0.8788 0.8517 0.6302; 0.8699 0.8514 0.3751; 0.8809 0.8510 0.1200; 0.9340 0.5907 0.8208; 0.8143 0.5866 0.5660; 0.9364 0.5865 0.3157; 0.8138 0.5872 0.0662; 0.8704 0.3522 0.8747; 0.8804 0.3525 0.6254; 0.8699 0.3517 0.3750; 0.8799 0.3526 0.1252; 0.9356 0.0834 0.8153; 0.8142 0.0860 0.5649; 0.9367 0.0856 0.3158; 0.8139 0.0883 0.0678; 0.6206 0.8981 0.8750; 0.6294 0.8982 0.6246; 0.6200 0.8977 0.3746; 0.6313 0.8981 0.1242; 0.6900 0.6677 0.8125; 0.5636 0.6633 0.5661; 0.6860 0.6632 0.3167; 0.5648 0.6653 0.0630; 0.6205 0.4000 0.8749; 0.6304 0.3980 0.6251; 0.6199 0.3974 0.3750; 0.6299 0.3985 0.1251; 0.6861 0.1646 0.8170; 0.5636 0.1637 0.5661; 0.6861 0.1628 0.3161; 0.5636 0.1638 0.0659; 0.3688 0.8528 0.8749; 0.3799 0.8519 0.6249; 0.3702 0.8517 0.3748; 0.3804 0.8523 0.1247; 0.4373 0.5867 0.8154; 0.3136 0.5863 0.5655; 0.4367 0.5865 0.3152; 0.3145 0.5872 0.0663; 0.3700 0.3523 0.8751; 0.3802 0.3519 0.6248; 0.3698 0.3522 0.3750; 0.3801 0.3523 0.1251; 0.4361 0.0865 0.8157; 0.3139 0.0864 0.5665; 0.4361 0.0867 0.3162; 0.3139 0.0867 0.0660; 0.1153 0.8952 0.8751; 0.1300 0.8979 0.6250; 0.1198 0.8980 0.3752; 0.1302 0.8981 0.1248; 0.1869 0.6628 0.8163; 0.0632 0.6636 0.5655; 0.1860 0.6635 0.3162; 0.0651 0.6623 0.0678; 0.1195 0.3980 0.8747; 0.1300 0.3973 0.6253; 0.1199 0.3975 0.3749; 0.1304 0.3978 0.1253; 0.1854 0.1623 0.8167; 0.0639 0.1629 0.5663; 0.1863 0.1634 0.3157; 0.0629 0.1645 0.0647"}}, "notes_on_the_results": {"doubts": ["The methods disagree widely on the tetragonal phase's mean static permittivity: from 56.6 to 102.2."]}, "run_times": ["one phase's search with PET-MAD, and its r²SCAN+rVV10 relaxations in our DFT code, 3 runs (96 atoms): 83 to 106 s each on 4 vCPUs (AMD EPYC).", "r²SCAN+rVV10 single points in our DFT code with a vacancy on each distinct site, and relaxations with steps from PET-MAD, 3 runs (95 atoms): 320 to 441 s each on 4 vCPUs (AMD EPYC).", "one phase's r²SCAN+rVV10 relaxations in our DFT code as a clamped film, with starts and steps from PET-MAD, 3 runs (95 atoms): 415 to 1,389 s each on 8 vCPUs (Intel Xeon).", "r²SCAN+rVV10 relaxations and responses to fields and strains, for 3 phases, in our DFT code (95 atoms): 7,185 s on 16 vCPUs (Intel Xeon).", "the phases relaxed again in r²SCAN, in our DFT code, with steps from PET-MAD (95 atoms): 671 s on 8 vCPUs (Intel Xeon).", "r²SCAN relaxations and responses to fields and strains, for 3 phases, in our DFT code (95 atoms): 2,514 s on 16 vCPUs (AMD EPYC).", "the phases relaxed again in PBEsol, in our DFT code, with steps from PET-MAD (95 atoms): 370 s on 8 vCPUs (Intel Xeon).", "PBEsol relaxations and responses to fields and strains, for 3 phases, in our DFT code (95 atoms): 2,276 s on 16 vCPUs (Intel Xeon).", "the phases relaxed again in LDA, in our DFT code, with steps from PET-MAD (95 atoms): 259 s on 8 vCPUs (AMD EPYC).", "LDA relaxations and responses to fields and strains, for 3 phases, in our DFT code (95 atoms): 1,654 s on 16 vCPUs (AMD EPYC).", "HSE06 single points in our DFT code, with a search for lower electronic states (95 atoms): 30 s on one H100."]}